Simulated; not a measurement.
{"formula": "Sn4As3", "space_group": "R-3m", "property": "the optical frequencies, with the atoms that move in each", "method": {"name": "lattice dynamics at Γ, starting from the crystal as relaxed in RPBE", "program": "our DFT code", "run_in": "RPBE", "as_run": ["Our DFT code calculated the vibrations at Γ by perturbation theory in RPBE, for the relaxed crystal."], "in_general": "The harmonic frequencies at the zone centre of the primitive cell are calculated in the ground state's own method and magnetic order, for a metal or an insulator. They leave out the longitudinal shift, anharmonicity and the rest of the zone, so they can't show that a crystal is stable. Against 15 or more crystals' measurements, r²SCAN's and HSE06's highest frequency was typically 2 or 3% off, more if soft. Our DFT code gives the force constants, or VASP the forces on displaced atoms, from which our own scripts take them. The scripts impose the crystal's symmetry and the acoustic sum rule, and find the modes."}, "notes": ["Our DFT code calculated the vibrations at Γ by perturbation theory in RPBE, for the relaxed crystal."], "structure": {"cell": {"a": 4.188, "c": 37.346}, "sites": [["Sn", "6c", 0, 0, 0.1344], ["Sn", "6c", 0, 0, 0.2897], ["As", "3a", 0, 0, 0], ["As", "6c", 0, 0, 0.4298]], "relaxed_in": "RPBE", "starting_structure": "a calculated one from the Materials Project"}, "values": {"lowest_optical_vibration_at_Γ_in_cm⁻¹": 35, "highest_vibration_at_Γ_without_the_longitudinal_shift_in_cm⁻¹": 159}, "notes_on_the_results": {"notes": ["Optical vibrations at Γ in cm⁻¹, each with the element that has the largest share of its kinetic energy: 35 (×2, 78% Sn), 45 (×2, 69% Sn), 59 (71% Sn), 71 (63% Sn), 73 (×2, 95% Sn), 106 (×2, 78% As), 109 (75% As), 120 (87% Sn), 137 (×2, 64% As), 146 (×2, 68% As), 152 (50% As), 159 (64% As).", "Each element's frequency in cm⁻¹, if one of its atoms moved in every primitive cell, all in step, with the other atoms held, as a root mean square over sites and directions: Sn 86 and As 113. The root mean square of all the frequencies at Γ, with the three acoustic ones as zero, is 98 cm⁻¹."]}, "run_times": {"this_calculation": ["Our DFT code, RPBE DFPT Γ-point phonons with their ground state (7 atoms, 578 k-points): 4.0 min on 16 vCPUs (AMD EPYC)."]}}